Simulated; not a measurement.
{"material": "amorphous SiO₂/largely crystalline HfO₂ with an oxide layer of 50% Ba and 50% In", "family": "dipole layers between amorphous silica and largely crystalline hafnia", "design": {"dopant": "In", "codopant": "Ba", "share": 50}, "added_cations_1e14_per_cm2": {"Ba": 3.63, "In": 3.63}, "method": "Learned potentials made this structure. NEP89 quenched the two films, and PET-MAD relaxed them, and then, with every mass set to 25 u, melted the middle of the stack at 5000 K, held it at 3200 K for 4.5 ps, cooled it to 1400 K in 9 ps and then to 100 K, and relaxed it. r²SCAN at 500 eV (PAW, Γ point, dipole correction) then relaxed it for up to 12 steps, towards 0.12 eV/Å. Atoms tagged 0 stayed where the potentials put them, and those tagged 2 moved as one body. The undoped stacks' and crystalline oxides' values were calculated beforehand in the DFT code, with the same PAW files. A threshold shift is the vacuum step of a blank, which is the same stack with a layer of HfO₂, less this stack's.", "check_against_measurements": "This method missed its check: for six elements, differences between mean shifts were 0.32 V off, where 0.25 was allowed and predicting no change gives 0.44. That supports a large change's direction, and not its size. The other quantities are unchecked. No measured shift was compared for Ba. No measured shift was compared for In.", "limits": "There is no silicon channel, gate metal or fixed charge, and the layer was put at the interface by hand. The potentials have no explicit long-range electrostatics. PET-MAD's energies favour large dipoles more than r²SCAN's do, so it probably exaggerates differences between layers. The slab's free faces can set its gap. The melt's height is fixed by an assumed volume for each oxide, which the added thickness mostly repeats.", "note": "This is one small glass. Its step scatters from glass to glass by 0.6 to 1.2 V, depending on the layer, so only the mean of many is a prediction. A state's shares are as the DFT code divides it among the atoms, and another division would give other shares.", "zero_of_the_shifts": "The blank only adds HfO₂ to HfO₂, which should shift nothing, yet its vacuum step lies 0.26 ± 0.05 V from that of the stack with no layer, for an unknown cause. So the zero of these shifts is unsure by about that much, and those from the blank were mostly more negative than the measured ones.", "threshold_shift_of_all_cells_V": {"mean": -0.942, "standard_error": 0.076, "cells": 127, "mean_from_the_stack_with_no_layer": -0.672}, "r2SCAN": {"vacuum_step_hafnia_less_silica_eV": -1.164, "slab_gap_eV": 3.782, "highest_filled_state_shares": {"O": 0.94, "Si": 0.0, "Hf": 0.05, "Ba": 0.0, "In": 0.01}, "lowest_empty_state_shares": {"O": 0.6, "Si": 0.03, "Hf": 0.07, "Ba": 0.03, "In": 0.27}, "threshold_shift_V": 0.43, "largest_force_left_eV_per_angstrom": 0.091, "dopants": {"Ba": {"effective_coordination_number": 5.9, "oxygen_bond_angstrom": 2.752, "share_of_its_oxygens_on_Si": 0.57, "share_of_its_oxygens_on_Hf": 0.52}, "In": {"effective_coordination_number": 4.57, "oxygen_bond_angstrom": 2.113, "share_of_its_oxygens_on_Si": 0.41, "share_of_its_oxygens_on_Hf": 0.71}}, "Si_O_Si_bridges": 42, "oxygens_on_one_Si": 12, "O_O_bonds": 0}, "structure_from_the_learned_potentials": {"cell_angstrom": [10.5, 10.5, 29.0], "elements": "O O Si O O O O O O O Si O O O Si Si O O Si Si O O Si Si O O Si O Si Si O Si Si Si Si Si O Si Si O Si O Si O O O O O Si O O O O O O Si O O O O O O O Si O O Si O O O O O O Hf Hf Hf O O O Hf O O O O O Hf O O O Hf Hf Hf O O O Hf O O O O O Hf O O O O O O O Hf O O O O Hf O Hf O O Hf Hf O O O Hf O O O O O Hf O Hf Hf Hf Hf O Hf O O O Hf O Hf O O O Ba O O Ba O O In Ba In In In Ba O O O", "tags": "101000101101001011110110100000111000111111111010111100001000001000010111221122212111221111121222212112122121221211111212211122222221111211122221111111111111111111", "positions_angstrom": [[8.512, 8.748, 9.956], [10.096, 2.97, 5.971], [1.755, 10.127, 11.291], [10.276, 7.886, 8.094], [8.275, 9.634, 7.45], [0.673, 5.413, 7.212], [8.51, 5.061, 10.196], [6.567, 9.819, 5.306], [1.042, 6.384, 9.664], [8.428, 0.072, 11.76], [7.968, 6.648, 6.32], [2.773, 5.686, 18.398], [10.433, 0.871, 7.515], [6.603, 4.826, 8.312], [6.075, 7.132, 11.965], [10.237, 1.318, 5.96], [2.601, 3.15, 13.548], [6.931, 2.097, 12.502], [5.873, 1.492, 13.682], [1.705, 5.098, 10.432], [8.426, 7.992, 5.464], [3.431, 2.612, 11.034], [3.861, 5.242, 17.264], [3.906, 7.888, 7.87], [2.165, 5.669, 11.816], [9.047, 0.356, 5.336], [1.273, 0.52, 8.346], [5.052, 3.951, 6.49], [8.095, 9.594, 5.838], [8.754, 8.41, 8.402], [3.5, 4.092, 16.169], [4.587, 9.134, 10.699], [3.089, 2.811, 9.479], [2.573, 0.771, 5.806], [4.541, 2.48, 6.941], [5.128, 10.182, 5.971], [3.386, 10.12, 11.013], [8.506, 1.633, 12.213], [7.558, 9.391, 11.12], [7.353, 8.178, 12.229], [6.862, 5.111, 9.922], [4.721, 8.043, 11.913], [3.024, 2.011, 12.474], [2.719, 4.395, 9.382], [0.414, 4.116, 10.69], [2.347, 10.496, 7.242], [4.387, 1.319, 13.065], [4.578, 6.407, 7.721], [9.498, 3.761, 10.005], [8.953, 2.488, 10.873], [6.397, 6.602, 10.453], [6.243, 4.114, 10.997], [7.896, 7.128, 7.889], [5.435, 1.147, 6.653], [3.135, 2.264, 6.145], [9.962, 4.317, 6.933], [6.081, 9.814, 10.579], [4.354, 2.448, 8.547], [2.32, 7.533, 7.631], [6.473, 6.124, 5.962], [8.878, 5.3, 6.21], [1.109, 0.936, 5.126], [4.183, 8.393, 9.347], [0.96, 6.769, 8.106], [9.624, 3.639, 8.38], [4.681, 8.892, 6.856], [5.628, 5.337, 7.113], [1.832, 1.953, 8.933], [3.78, 10.468, 5.047], [6.516, 0.181, 14.241], [1.117, 8.958, 12.137], [1.098, 10.172, 9.732], [5.797, 5.67, 21.943], [7.052, 2.168, 23.524], [5.361, 2.615, 16.711], [5.704, 2.134, 19.806], [8.52, 5.673, 22.129], [5.798, 2.169, 21.942], [5.76, 0.42, 23.899], [9.544, 5.543, 15.454], [5.758, 7.425, 23.898], [1.818, 0.587, 19.418], [8.173, 4.062, 16.514], [4.191, 2.148, 18.381], [0.505, 3.921, 23.89], [9.636, 7.421, 22.417], [2.083, 9.068, 17.797], [9.854, 7.574, 20.236], [1.937, 7.517, 19.915], [3.372, 7.712, 18.474], [8.556, 0.437, 18.503], [7.054, 9.167, 23.524], [4.626, 9.38, 18.179], [3.272, 2.172, 22.138], [5.8, 9.166, 21.941], [9.635, 3.921, 22.416], [0.506, 0.42, 23.891], [8.551, 5.161, 13.789], [8.522, 9.17, 22.13], [4.605, 3.878, 20.398], [8.751, 7.24, 16.377], [4.384, 7.424, 22.428], [9.942, 9.292, 18.208], [8.202, 7.419, 23.947], [2.947, 3.921, 23.95], [4.888, 7.384, 20.003], [5.759, 3.923, 23.899], [1.802, 3.708, 19.611], [8.199, 3.921, 23.943], [1.797, 9.17, 23.524], [9.907, 4.037, 20.321], [0.505, 7.421, 23.891], [7.516, 6.117, 18.995], [9.859, 0.342, 20.28], [5.864, 5.343, 19.831], [4.596, 0.383, 20.344], [0.61, 2.201, 19.849], [0.548, 5.665, 21.934], [9.306, 1.869, 13.576], [1.798, 5.669, 23.523], [7.054, 5.671, 23.524], [0.135, 3.727, 15.622], [4.112, 6.774, 16.691], [7.108, 0.532, 19.982], [9.635, 0.422, 22.418], [3.27, 9.173, 22.138], [2.946, 0.422, 23.953], [3.271, 5.672, 22.137], [0.545, 2.169, 21.936], [8.201, 0.42, 23.946], [4.386, 0.422, 22.429], [7.391, 8.964, 18.492], [8.864, 7.432, 18.402], [0.75, 9.245, 19.745], [5.887, 9.389, 19.832], [4.386, 3.923, 22.427], [10.217, 5.739, 18.204], [3.169, 0.472, 17.759], [1.743, 1.052, 16.451], [0.547, 9.166, 21.936], [8.518, 2.17, 22.13], [1.799, 2.17, 23.522], [2.944, 7.421, 23.951], [0.992, 5.503, 19.769], [5.964, 2.884, 14.642], [5.822, 6.092, 13.162], [6.772, 1.857, 17.863], [10.134, 6.948, 12.069], [4.474, 0.966, 16.182], [5.259, 4.674, 17.876], [0.238, 9.347, 15.63], [0.477, 6.63, 14.647], [1.749, 1.012, 12.21], [1.93, 2.796, 15.437], [6.341, 9.044, 15.944], [8.639, 4.115, 18.56], [8.996, 2.327, 15.628], [6.858, 4.263, 13.001], [3.098, 6.028, 13.942], [9.667, 2.181, 18.404], [7.066, 3.702, 19.865], [8.739, 0.442, 16.432]]}, "structure_after_r2SCAN": {"cell_angstrom": [10.5, 10.5, 29.0], "elements": "O O Si O O O O O O O Si O O O Si Si O O Si Si O O Si Si O O Si O Si Si O Si Si Si Si Si O Si Si O Si O Si O O O O O Si O O O O O O Si O O O O O O O Si O O Si O O O O O O Hf Hf Hf O O O Hf O O O O O Hf O O O Hf Hf Hf O O O Hf O O O O O Hf O O O O O O O Hf O O O O Hf O Hf O O Hf Hf O O O Hf O O O O O Hf O Hf Hf Hf Hf O Hf O O O Hf O Hf O O O Ba O O Ba O O In Ba In In In Ba O O O", "tags": "101000101101001011110110100000111000111111111010111100001000001000010111221122212111221111121222212112122121221211111212211122222221111211122221111111111111111111", "positions_angstrom": [[8.472, 8.693, 9.952], [10.096, 2.97, 5.971], [1.691, 10.097, 11.275], [10.276, 7.886, 8.094], [8.275, 9.634, 7.45], [0.673, 5.413, 7.212], [8.488, 5.014, 10.216], [6.567, 9.819, 5.306], [0.994, 6.372, 9.65], [8.473, 0.012, 11.685], [7.968, 6.648, 6.32], [2.699, 5.596, 18.028], [10.433, 0.871, 7.515], [6.603, 4.826, 8.312], [6.092, 7.082, 11.961], [10.237, 1.318, 5.96], [2.53, 3.166, 13.394], [6.866, 1.998, 12.222], [5.826, 1.397, 13.396], [1.696, 5.076, 10.356], [8.426, 7.992, 5.464], [3.39, 2.666, 10.953], [3.83, 5.154, 16.944], [3.906, 7.888, 7.87], [2.232, 5.671, 11.688], [9.047, 0.356, 5.336], [1.273, 0.52, 8.346], [5.052, 3.951, 6.49], [8.095, 9.594, 5.838], [8.754, 8.41, 8.402], [3.481, 3.992, 15.867], [4.559, 9.081, 10.728], [3.059, 2.834, 9.408], [2.573, 0.771, 5.806], [4.541, 2.48, 6.941], [5.128, 10.182, 5.971], [3.324, 10.013, 11.058], [8.458, 1.589, 12.06], [7.535, 9.351, 11.122], [7.355, 8.141, 12.238], [6.848, 5.094, 9.915], [4.72, 7.969, 11.92], [2.955, 2.02, 12.35], [2.663, 4.402, 9.247], [0.411, 4.106, 10.676], [2.347, 10.496, 7.242], [4.298, 1.288, 12.902], [4.578, 6.407, 7.721], [9.499, 3.74, 9.987], [8.96, 2.413, 10.736], [6.414, 6.592, 10.44], [6.166, 4.114, 10.962], [7.896, 7.128, 7.889], [5.435, 1.147, 6.653], [3.135, 2.264, 6.145], [9.962, 4.317, 6.933], [6.046, 9.78, 10.619], [4.354, 2.448, 8.547], [2.32, 7.533, 7.631], [6.473, 6.124, 5.962], [8.878, 5.3, 6.21], [1.109, 0.936, 5.126], [4.187, 8.381, 9.348], [0.96, 6.769, 8.106], [9.624, 3.639, 8.38], [4.681, 8.892, 6.856], [5.628, 5.337, 7.113], [1.809, 1.954, 8.909], [3.78, 10.468, 5.047], [6.437, 0.047, 13.887], [0.998, 8.994, 12.173], [1.086, 10.143, 9.706], [5.734, 5.575, 21.534], [6.988, 2.073, 23.116], [5.277, 2.533, 16.368], [5.647, 2.061, 19.421], [8.457, 5.577, 21.721], [5.734, 2.074, 21.534], [5.696, 0.324, 23.491], [9.576, 5.476, 15.268], [5.695, 7.33, 23.49], [1.754, 0.502, 19.075], [8.086, 4.03, 16.183], [4.109, 2.086, 18.027], [0.442, 3.826, 23.482], [9.573, 7.326, 22.009], [2.032, 8.984, 17.477], [9.817, 7.442, 19.836], [1.882, 7.413, 19.552], [3.318, 7.616, 18.118], [8.489, 0.302, 18.138], [6.991, 9.072, 23.116], [4.585, 9.266, 17.782], [3.209, 2.076, 21.73], [5.737, 9.071, 21.532], [9.571, 3.826, 22.008], [0.442, 0.325, 23.483], [8.622, 5.126, 13.563], [8.458, 9.075, 21.722], [4.541, 3.796, 19.996], [8.675, 7.204, 16.009], [4.321, 7.328, 22.02], [9.896, 9.187, 17.829], [8.138, 7.324, 23.539], [2.883, 3.826, 23.542], [4.816, 7.3, 19.632], [5.695, 3.828, 23.491], [1.713, 3.628, 19.201], [8.136, 3.826, 23.534], [1.733, 9.074, 23.116], [9.836, 3.958, 19.909], [0.441, 7.326, 23.483], [7.462, 6.048, 18.641], [9.79, 0.251, 19.877], [5.816, 5.266, 19.464], [4.517, 0.288, 19.919], [0.542, 2.112, 19.436], [0.484, 5.57, 21.526], [9.208, 1.93, 13.419], [1.735, 5.573, 23.114], [6.99, 5.576, 23.115], [0.091, 3.637, 15.482], [4.081, 6.683, 16.365], [7.033, 0.435, 19.597], [9.572, 0.326, 22.01], [3.206, 9.078, 21.73], [2.882, 0.326, 23.545], [3.207, 5.577, 21.728], [0.481, 2.074, 21.528], [8.138, 0.324, 23.537], [4.322, 0.326, 22.021], [7.339, 8.872, 18.124], [8.805, 7.356, 18.019], [0.711, 9.155, 19.351], [5.82, 9.3, 19.437], [4.323, 3.828, 22.019], [10.157, 5.67, 17.752], [3.159, 0.369, 17.443], [1.688, 0.935, 16.172], [0.483, 9.071, 21.528], [8.454, 2.075, 21.722], [1.735, 2.075, 23.114], [2.881, 7.326, 23.543], [0.908, 5.433, 19.362], [5.965, 2.776, 14.375], [5.876, 6.044, 13.157], [6.718, 1.833, 17.517], [10.099, 6.863, 11.974], [4.422, 0.865, 15.854], [5.237, 4.606, 17.529], [0.229, 9.264, 15.239], [0.526, 6.554, 14.485], [1.676, 1.034, 12.089], [1.861, 2.72, 15.244], [6.337, 8.823, 15.536], [8.541, 4.029, 18.209], [8.946, 2.25, 15.472], [6.903, 4.197, 12.917], [3.121, 5.957, 13.8], [9.589, 2.08, 17.983], [7.005, 3.63, 19.545], [8.637, 0.308, 16.086]]}, "run_times": ["melt and quench of 2 cells with the learned potential PET-MAD, 64 runs (162 atoms): 2,210 to 11,181 s each on 4 vCPUs (AMD EPYC, Intel Xeon).", "r²SCAN relaxation, 127 runs (162 atoms): 112 to 1,257 s each on 16 vCPUs (AMD EPYC, Intel Xeon).", "HSE06 single point, 4 runs (162 atoms): 539 to 985 s each on 16 vCPUs (AMD EPYC, Intel Xeon)."]}